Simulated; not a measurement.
{"formula": "Cu2CdO4", "space_group": "I4_1/amd", "property": "dielectric response", "method": {"name": "r²SCAN perturbation theory, at 0 K", "program": "dft", "known_error": "In our tests against measurements, in r²SCAN, electronic permittivities over 5, in transition metals' compounds, were typically 16% too high (12 crystals), and static ones under 20 in those compounds were 13% off (10, mostly measured at room temperature)."}, "notes": ["In our tests on crystals that have gaps under 1.5 eV and no Pb or Bi, the electronic permittivity was up to 40% off.", "Our six compounds of Cu had electronic permittivities 15 to 38% too high.", "The indices and the reflectance, at normal incidence, hold well below the gap and above the vibrations, and the polarisability is by Clausius and Mossotti's relation. A single permittivity is a mean over directions, and the single index and the reflectance follow from the mean electronic permittivity. The principal indices are listed lowest first, and the birefringence is their spread.", "Tensors have x along a and y in the plane of a and b, and a Born tensor is that of the atom at its site's listed position, with a row for each direction of the field.", "The listed frequencies are harmonic, at Γ and transverse, with each degenerate set given once. Stability away from Γ wasn't calculated.", "The remaining notes are on the crystal's structure and ground state.", "The gap of an oxide of Zn, Cd, In or tetravalent Sn in r²SCAN is often half the real one."], "caution": "Some of these results are doubtful; see the notes after them.", "structure": {"origin_choice": 2, "cell": {"a": 5.452, "c": 11.532}, "sites": [["Cu", "8c", 0, 0, 0], ["Cd", "4b", 0, 0.25, 0.375], ["O", "16h", 0, 0.0279, 0.7609]], "relaxed_in": "r²SCAN", "starting_structure": "a calculated one from the Alexandria database"}, "values": {"static_permittivity": 14.6, "electronic_permittivity": 6.71, "ionic_permittivity": 7.84, "refractive_index": 2.59, "principal_refractive_indices": [2.044, 2.825, 2.825], "birefringence": 0.78, "reflectance_below_the_gap": 0.196, "electronic_polarisability_Å3_per_formula_unit": 13.4, "static_permittivity_tensor": [[19.0, 0, 0], [0, 19.0, 0], [0, 0, 5.68]], "electronic_permittivity_tensor": [[7.98, 0, 0], [0, 7.98, 0], [0, 0, 4.18]], "born_charges_e": [{"site": "Cu", "mean": 2.05, "tensor": [[0.93, 0, 0], [0, 4.31, -0.53], [0, 0.22, 0.91]]}, {"site": "Cd", "mean": 2.49, "tensor": [[2.6, 0, 0], [0, 2.6, 0], [0, 0, 2.27]]}, {"site": "O", "mean": -1.65, "tensor": [[-2.52, 0, 0], [0, -1.4, -0.15], [0, -0.2, -1.02]]}], "infrared_active_frequencies_cm-1": [38, 143, 167, 175, 335, 363, 411, 600, 655, 671], "permittivity_that_each_adds": [4.77, 1.04, 0.03, 0.11, 0.3, 0.07, 0.16, 1.21, 0.01, 0.14], "other_optical_frequencies_cm-1": [83, 110, 135, 251, 265, 266, 295, 315, 361, 449, 478, 478, 489, 583, 591, 602, 646, 654, 668], "highest_polar_longitudinal_frequency_cm-1": 698}, "ground_state": {"method": "r²SCAN", "program": "dft", "energy_above_hull_meV_per_atom": 76, "magnetic_order": "none"}, "notes_on_the_results": {"notes": ["The least direct gap is only 1.15 eV in r²SCAN, whose gaps are usually too narrow, so the electronic permittivity and the figures that grow with it may be too large. In our tests r²SCAN's ε∞ was 7% above measurement in GaAs, but 29% in Cu₂O, whose band edge has d states.", "Of the 7.84 that the ions add to the mean permittivity, 4.77 comes from the vibration at 38 cm⁻¹ (kinetic energy 49% Cu, 27% Cd and 24% O), 1.21 from that at 600 cm⁻¹ (67% O and 33% Cu) and 1.04 from that at 143 cm⁻¹ (48% Cu, 26% O and 26% Cd). The polar vibrations' mean frequency, weighted by what each adds and taken over inverse squares, is 48 cm⁻¹.", "The lowest optical vibration's kinetic energy is 49% Cu, 27% Cd and 24% O, and the highest one's 70% O and 30% Cu.", "The structure's symmetry forbids piezoelectricity.", "The remaining notes are on the crystal's structure and ground state.", "The crystal lies 76 meV per atom above another structure of this formula, one from the Materials Project in space group I4_1/a."]}, "run_times": {"this_property": ["r²SCAN DFPT Γ-point phonons, permittivity and Born charges with their ground state (14 atoms, 147 k-points, further k-points of its own for the field's response): 54 s on 16 vCPUs (AMD EPYC).", "r²SCAN DFPT Γ-point phonons with their ground state (14 atoms, 600 k-points): 1.9 min on 16 vCPUs (AMD EPYC).", "Together these used 46 vCPU-minutes."]}}